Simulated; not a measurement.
{"formula": "PdSe2Br6", "space_group": "P-1", "property": "lattice thermal conductivity", "of": {"temperature_K": 600}, "method": {"name": "the phonons' Boltzmann equation with three-phonon, four-phonon and isotope scattering, and wave-like tunnelling between branches, on forces from r²SCAN+rVV10", "program": "The DFT code, phono3py 4.13 and FourPhonon 1.3, with our own scripts for the force constants", "known_error": "In our tests near 300 K, some in PBEsol, crystals that were too anharmonic for this method or had imaginary modes came out at 0.3 to 4 times the measured value."}, "notes": ["The crystal is taken as perfectly ordered, and any mixing of its elements on one kind of site, as in a solid solution, would usually lower the conductivity, and greatly if their masses differ widely.", "An element's sites are numbered in the order in which the structure lists them.", "Wavevectors q are in the reciprocal axes of the conventional cell."], "caution": "Some of these results are doubtful; see the notes after them.", "values": {"conductivity_W_per_m_K": null}, "structure": {"cell": {"a": 4.415, "b": 7.297, "c": 8.862, "alpha": 105.31, "beta": 98.14, "gamma": 93.31}, "sites": [["Pd", "1a", 0, 0, 0], ["Se", "2i", 0.339, 0.2281, 0.2129], ["Br", "2i", 0.0838, 0.5031, 0.2107], ["Br", "2i", 0.249, 0.191, 0.4569], ["Br", "2i", 0.3176, 0.146, 0.8478]], "relaxed_in": "r²SCAN+rVV10", "starting_structure": "a calculated one from the Materials Project"}, "ground_state": {"method": "r²SCAN+rVV10", "program": "dft", "energy_above_hull_meV_per_atom": 4, "magnetic_order": "none"}, "notes_on_the_results": {"notes": ["The conductivity isn't settled, since at 600 K the calculated widths of its phonons are on average 18.8% of their frequencies, counting none as over 100%, and we trust this perturbation theory only up to 8%. Without four-phonon scattering, whose calculated rates are unsure once they are so high, the mean width would be 10.5%. The fitted force constants give no imaginary phonon.", "Much of the heat would pass by tunnelling between modes, which this method overestimates in a crystal of weakly bound layers, chains or molecules. The solution itself came to 0.26 W/(m K), as a mean over directions. That and the figures below may be far off, and count as no values. In our tests, crystals that were too anharmonic mostly came out at 0.4 to 0.9 times their measured conductivities, but CuI at 4 times. The force constants were fitted to the forces in 158 randomly displaced supercells, with Born charges found by perturbation theory with r²SCAN.", "By direction, the solution came to 0.19 W/(m K) along a, 0.31 along b and 0.30 along c, and its principal values are 0.18, 0.29 and 0.32. The lowest lies 10° from the normal to b and c. The lowest isn't settled, since much of it is tunnelling between modes, which this method overestimates across weakly bound layers or chains. The middle principal value, 0.29, may be too high, since 65% of it is tunnelling between modes, which this method overestimates across weakly bound chains or molecules.", "The heat capacity is 1.36 MJ/(m³ K). In displacements as large as classical thermal motion's, the cubic forces are 29% of the harmonic ones. The strongest bonds set that figure, which says little of a loosely held atom. Over all the modes, most of which carry little heat, the phonons' widths are on average 18.8% of their frequencies, and would be 10.5% without four-phonon scattering. Four-phonon collisions make 25% of the scattering of those that carry the heat.", "Half of the heat is carried by phonons below 19 cm⁻¹, and nine tenths below 70, in a spectrum that reaches 280 and whose widest gap runs from 205 to 243. Half is carried by free paths of over 1.9 nm, in modes that hold 1.1% of the heat capacity. Half is carried by phonons that are faster than 1.4 km/s, and half by those that live longer than 1.2 ps. These medians follow whichever modes still carry the heat, so more scattering can raise them.", "By frequency, in steps of 10 cm⁻¹ from zero, the shares of the heat are 20, 31, 18, 9, 5, 3, 3, 3, 2 and 2%, with 4% above 100. By branch, counted from the lowest at each wavevector, the first 6 carry 29, 25, 21, 5, 3 and 2%, and the other 21 together 16%.", "These are the 8 modes with the largest shares of the heat on this mesh of 945 wavevectors, each with its number of equivalent wavevectors, its frequency, speed and lifetime, and their joint share: branch 2 at q = (1/15, 0, 0), ×2, 8 cm⁻¹, 2.6 km/s, 11 ps, 3.8%; branch 3 at q = (0, 1/9, 0), ×2, 12 cm⁻¹, 2.8 km/s, 5.1 ps, 2.1%; branch 1 at q = (0, 1/9, 0), ×2, 8 cm⁻¹, 2.0 km/s, 9.2 ps, 2.0%; branch 3 at q = (1/15, 0, 0), ×2, 10 cm⁻¹, 2.3 km/s, 6.6 ps, 1.9%; branch 3 at q = (0, 0, 1/7), ×2, 15 cm⁻¹, 2.5 km/s, 4.0 ps, 1.5%; branch 3 at q = (1/15, 0, −1/7), ×2, 17 cm⁻¹, 2.4 km/s, 4.4 ps, 1.4%; branch 2 at q = (0, 0, 1/7), ×2, 8 cm⁻¹, 1.7 km/s, 8.2 ps, 1.4%; branch 1 at q = (1/15, 0, 0), ×2, 6 cm⁻¹, 1.2 km/s, 15 ps, 1.2%. The modes nearest Γ also stand for the longer waves that the mesh misses, so their shares, and those of the lowest frequencies, depend on the mesh. The four-phonon rates are sampled at random, so the lifetime and share of a mode that is scattered mostly that way can be far off.", "It would be 18% higher without four-phonon scattering, the same with one isotope of each element, and 1% lower by relaxation times, which treat every collision as resisting the flow. Tunnelling between modes gives 59% of it, or 0.16 W/(m K), which is left out of the shares of the heat above. Our own correction for the longest sound waves, which phono3py's mesh samples poorly, gives 5% of the conductivity. In grains of 100 nm, whose walls scatter every phonon, it is 0.26 W/(m K), or 100% as much. That includes 0.16 W/(m K) of tunnelling, which was calculated again with the walls' scattering added to the modes' widths. Of the heat in those grains, tunnelling aside, half is carried below 20 cm⁻¹ and nine tenths below 73, and the lowest three branches carry 73%. Tunnelling isn't calculated again for the mean values without four-phonon scattering and with one isotope of each element, but is held at 0.16 W/(m K).", "By the fitted force constants, the lowest optical mode at Γ is 38 cm⁻¹, with 85% of its kinetic energy on Br (49% on Br2 and 23% on Br3) and 15% on Se; and the lowest mode of the waves that double the cell, at q = (0, 1/2, 1/2), is 10 cm⁻¹, with 90% of its kinetic energy on Br (48% on Br2 and 35% on Br1) and 10% on Se. Under 40 cm⁻¹ the fit can be off by tens of cm⁻¹, and can hide a weak instability. A mode can be low because its atoms are heavy, so these shares needn't show which atom is held most loosely.", "At 600 K its phonons are strongly damped. Heat then also shifts their frequencies, which is left out, and can change the value by a third or more.", "In its harmonic spectrum, by frozen waves, a mode at Γ or on the zone's boundary is too soft, beside the calculation's noise, to be sure of its frequency or that it's real.", "The remaining notes are on the crystal's structure and ground state.", "In our tests on crystals of molecules, so narrow a gap in r²SCAN+rVV10 was typically 25 to 40% narrower than HSE06's."]}, "run_times": {"this_property": ["Drawing of randomly displaced supercells: 1 s on 4 vCPUs (AMD EPYC).", "r²SCAN+rVV10 single point, 124 runs: from 7 s (27 atoms, 12 k-points) to 37 s (45 atoms, 8 k-points) on 16 vCPUs, summing to 30 min.", "r²SCAN+rVV10 single point, 38 runs: from 18 s (27 atoms, 2×2×2 k-mesh) to 25 s (27 atoms, 8 k-points) on 4 vCPUs (Intel Xeon), summing to 14 min.", "r²SCAN DFPT permittivity and Born charges with their ground state (9 atoms, 96 k-points, 300-point k-mesh for the density and further k-points of its own for the field's response): 3.3 min on 16 vCPUs (Intel Xeon).", "phono3py and FourPhonon, phonon Boltzmann transport with three-phonon scattering and randomly sampled four-phonon processes, after a fit of force constants to given forces (9 atoms, 945 three-phonon q-points): 7.0 min on 16 vCPUs (AMD EPYC).", "Together these used 12 vCPU-hours."]}}